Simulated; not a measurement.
{"series": "Guests making the same hops into vacancies of amorphous Ru₄₆W₂₈N₂₆, in which only the guest changes", "guest": "W", "host": "amorphous Ru₄₆W₂₈N₂₆", "what": "One W atom on a site of Ru or W, hopping into a vacancy of that site's element beside it. A real glass needn't diffuse by vacancies, which can close up, above all when it's warm.", "method": "Plane-wave PAW DFT in our DFT code, in neutral cells at the host's own lattice, with a Gaussian smearing of 0.1 eV and no vibrational terms. r²SCAN relaxed the atoms to about 0.025 eV/Å, and ran climbing-image elastic bands to 0.06, at the one k-point (¼, ¼, ¼) and without the program's default test that a top has only one unstable direction. Its energies are single points with a search for lower electronic states, on a shifted 2×2×2 mesh, with a smooth cutoff centred on 510 eV, and are extrapolated to no smearing. PBEsol and RPBE have the same structures, scaled to the host's volume in that functional, with no relaxation or search of their own, so a very low barrier can come out negative. They start from r²SCAN's state, or for a foreign guest from V to Ni afresh, with a moment on it.", "search": "The learned potential PET-MAD-S 1.6 tried 24 random vacancies, each with up to three of its nearest like atoms. 22 stayed open at both ends of a hop with a barrier, and each took its easiest such hop. r²SCAN ran 12 of them for the host's own atom, and these are among those that it confirmed. So they aren't a fair sample of all its sites, and probably favour that atom over a guest. A guest starts from that atom's band. The potential also relaxed three bowed paths for it, and r²SCAN ran the lowest that went another way, if that was about as low. Other neighbours' hops, and the vacancy's way back round the guest, weren't tried.", "definitions": "The substitution energy is that of exchanging a host atom for the guest, with both elements as reservoirs. It and the binding count from any lower state to which the host relaxed once its atom was put back (host_settled_by_eV). A vacancy's formation energy is against its own element too. The binding is positive where the guest makes the vacancy cheaper to form. The barrier is the path's top over its start. The activation over the host's own atom is the guest's barrier, less that atom's on the same hop and less the binding. An element's reference is its crystal, relaxed in each functional: body-centred cubic W; hexagonal close-packed Ru. A rate is (kT/h) exp(−barrier/kT), with that prefactor assumed, for a guest that is already at the start. It ignores the hop back, and so is no rate of diffusion. Neighbours lie within 0.45 Å of the sum of the two covalent radii. Charges and volumes are Bader's, and are null where the program warned of unstable basins at or beside the guest, and for Be, whose charges proved erratic. Moments are Hirshfeld's, and in a host that is otherwise no magnet a small one on the cell alone may be an artefact. atoms_near lists those within 3.6 Å of the guest, by their x, y and z from it in Å. band is at the one k-point, and gives each image's distance of the guest from its start in Å, and its energy in eV. Of the other bands, an unfinished one was usually stopped as too high, so its top is no saddle, and one to no well ends under 0.05 eV below its top. band's_warnings are the program's own codes. estimated_change_at_a_relaxed_volume_eV comes from the pressures and the bulk modulus, and isn't included in any value.", "lab_check": "This sort of host hasn't been checked. In metallic glasses, changes between guests in the main method's mean activation over the host's own atom missed those in measured activation energies of diffusion by 105% of their size.", "known_errors": "Sites differ, and one guest's barriers in one host scatter by a median 60% of their mean. A missed path leaves a barrier too high. Twice as many bowed paths from another seed moved 48 barriers by a mean of 0.000 eV (0.0% of their mean size). Going from the one k-point to the mesh moved 1309 barriers of voids and vacancies by a mean of 0.05 eV (5% of their mean size), and a 3×3×3 mesh then moved 16 voids' barriers by a mean of 0.02 eV (1% of their mean size). VASP's r²SCAN, on the same structures, differed from 23 barriers by a mean of 0.005 eV (0.5% of their mean size). The test of a top's order left 13 voids' barriers unchanged, 12 of them in metallic glasses. Three more, in trial cells of nitrides, gave no comparison, as the repeat found a lower start. No larger cell was tried.", "the_host": {"cells": "3 periodic cells with no surface, chosen from four or five for a low energy and no strong Bragg peak, though so small a cell can be partly ordered or demixed. Learned potentials quenched them from the melt (NEP89, under 1 GPa, at about 9 and 30 K/ps; PET-MAD-S 1.6 at about 200 K/ps), with springs to keep hot anions from pairing. The learned PET-MAD-S 1.6 annealed each briefly and kept whichever of 400 or more local disturbances, swaps of unlike atoms among them, lowered it, and r²SCAN relaxed it to about zero stress. Such a glass can still settle further, and a deposited film can be more porous, less pure or crystalline.", "atoms_in_a_cell": {"N": 28, "Ru": 50, "W": 30}, "in_r²SCAN_without_spin": {"density_g_cm3": 13.04, "one_cell's_rough_bulk_modulus_GPa": 260, "states_at_the_Fermi_level_per_eV_and_atom": 0.58, "mean_Bader_charges_e": {"N": -1.32, "Ru": -0.07, "W": 1.34}}}, "over_the_hops": {"on_Ru_sites": {"substitution_energy_eV": {"count": 2, "mean": {"r²SCAN": -0.44, "PBEsol": -0.52, "RPBE": -0.46}, "r²SCAN's_range": [-0.81, -0.08], "r²SCAN's_standard_error": 0.37, "methods'_agreement_beyond_0.05_eV": {"on_each_member's_sign": {"agree": 2, "disagree": 0}, "on_each_pair's_order": {"agree": 1, "disagree": 0}}}, "binding_to_the_vacancy_eV": {"count": 1, "mean": {"r²SCAN": 0.04, "PBEsol": 0.01, "RPBE": 0.05}, "methods'_agreement_beyond_0.05_eV": {"on_each_member's_sign": {"agree": 0, "disagree": 0, "too_close_to_tell": 1}}}, "barrier_eV": {"count": 2, "mean": {"r²SCAN": 1.05, "PBEsol": 0.98, "RPBE": 0.99}, "r²SCAN's_range": [0.67, 1.43], "r²SCAN's_standard_error": 0.38, "methods'_agreement_beyond_0.05_eV": {"on_each_member's_sign": {"agree": 2, "disagree": 0}, "on_each_pair's_order": {"agree": 1, "disagree": 0}}}, "activation_over_the_host's_own_atom_eV": {"count": 1, "mean": {"r²SCAN": -0.55, "PBEsol": -0.45, "RPBE": -0.56}, "methods'_agreement_beyond_0.05_eV": {"on_each_member's_sign": {"agree": 1, "disagree": 0}}}}, "on_W_sites": {"barrier_eV": {"count": 2, "mean": {"r²SCAN": 1.3, "PBEsol": 1.29, "RPBE": 1.31}, "r²SCAN's_range": [1.16, 1.44], "r²SCAN's_standard_error": 0.14, "methods'_agreement_beyond_0.05_eV": {"on_each_member's_sign": {"agree": 2, "disagree": 0}, "on_each_pair's_order": {"agree": 1, "disagree": 0}}}}}, "hops": [{"hop": 1, "cell": 1, "between_sites_of": "W", "barrier_eV": {"r²SCAN": 1.16, "PBEsol": 1.02, "RPBE": 1.23}, "end_over_start_eV": {"r²SCAN": 0.52, "PBEsol": 0.38, "RPBE": 0.86}, "vacancy's_formation_energy_with_no_guest_eV": {"PBEsol": 1.94, "RPBE": 1.07}, "log10_of_the_hop's_rate_per_s": {"100 °C": {"r²SCAN": -2.8, "PBEsol": -0.9, "RPBE": -3.7, "spread": 2.8}, "400 °C": {"r²SCAN": 4.4, "PBEsol": 5.5, "RPBE": 4.0, "spread": 1.5}}, "in_r²SCAN": {"at_the_start": {"neighbours": {"N": {"count": 2, "shortest_Å": 1.89, "mean_Å": 1.96}, "Ru": {"count": 7, "shortest_Å": 2.64, "mean_Å": 2.92}, "W": {"count": 3, "shortest_Å": 2.75, "mean_Å": 2.96}}, "charge_e": 1.2, "volume_Å³": 14.5, "moment_μB": 0.0}, "at_the_top": {"neighbours": {"N": {"count": 3, "shortest_Å": 1.89, "mean_Å": 2.07}, "Ru": {"count": 5, "shortest_Å": 2.72, "mean_Å": 2.96}, "W": {"count": 3, "shortest_Å": 2.73, "mean_Å": 2.87}}, "charge_e": 1.45, "volume_Å³": 14.0, "moment_μB": 0.0}, "moving_most_across_the_top": "the guest", "at_the_end": {"neighbours": {"N": {"count": 5, "shortest_Å": 1.84, "mean_Å": 2.13}, "Ru": {"count": 2, "shortest_Å": 2.84, "mean_Å": 2.89}, "W": {"count": 5, "shortest_Å": 2.65, "mean_Å": 3.18}}, "charge_e": 1.84, "volume_Å³": 13.2, "moment_μB": 0.0}, "jump_Å": 2.42, "neighbours_left_behind": 7, "other_atoms_that_moved_over_1_Å": [], "band": [[0.0, 0.0], [0.1, 0.31], [0.7, 1.12], [1.2, 0.83], [1.4, 0.64], [1.6, 0.63], [1.8, 0.79], [2.2, 0.77], [2.4, 0.49]], "moved_with_spin": false, "rise_in_the_cell's_pressure_from_start_to_top_GPa": -0.78, "estimated_change_at_a_relaxed_volume_eV": {"barrier": -0.01}}}, {"hop": 2, "cell": 1, "between_sites_of": "W", "barrier_eV": {"r²SCAN": 1.44, "RPBE": 1.39}, "end_over_start_eV": {"r²SCAN": -0.59, "PBEsol": -0.44, "RPBE": -0.37}, "log10_of_the_hop's_rate_per_s": {"100 °C": {"r²SCAN": -6.6, "PBEsol": -8.2, "RPBE": -5.9, "spread": 2.3}, "400 °C": {"r²SCAN": 2.4, "PBEsol": 1.4, "RPBE": 2.7, "spread": 1.3}}, "in_r²SCAN": {"at_the_start": {"neighbours": {"N": {"count": 3, "shortest_Å": 1.93, "mean_Å": 1.98}, "Ru": {"count": 8, "shortest_Å": 2.68, "mean_Å": 2.99}, "W": {"count": 3, "shortest_Å": 2.96, "mean_Å": 3.07}}, "charge_e": 1.69, "volume_Å³": 12.5, "moment_μB": 0.0}, "at_the_top": {"neighbours": {"N": {"count": 3, "shortest_Å": 1.85, "mean_Å": 1.89}, "Ru": {"count": 6, "shortest_Å": 2.82, "mean_Å": 3.09}, "W": {"count": 3, "shortest_Å": 3.18, "mean_Å": 3.21}}, "charge_e": 1.8, "volume_Å³": 14.5, "moment_μB": 0.0, "atoms_near": "N 1.05 -1.50 0.25; N 1.00 1.58 -0.29; N -1.69 0.22 -0.91; Ru 1.88 1.44 1.53; Ru -0.36 2.67 0.87; Ru -2.64 -1.40 -0.07; N -1.26 -2.67 -0.84; W -2.61 1.81 -0.13; W 2.02 -1.60 1.90; W -1.72 -0.56 -2.71; Ru 0.04 -3.22 0.67; Ru 0.15 -2.42 -2.23; Ru -0.39 1.65 -2.85; N 2.42 0.13 -2.43; Ru -1.97 -1.85 2.34"}, "moving_most_across_the_top": "the guest", "at_the_end": {"neighbours": {"N": {"count": 4, "shortest_Å": 1.94, "mean_Å": 2.03}, "Ru": {"count": 4, "shortest_Å": 2.56, "mean_Å": 2.8}, "W": {"count": 3, "shortest_Å": 3.01, "mean_Å": 3.18}}, "charge_e": 1.92, "volume_Å³": 11.6, "moment_μB": 0.0}, "jump_Å": 2.52, "neighbours_left_behind": 11, "other_atoms_that_moved_over_1_Å": [], "band": [[0.0, 0.0], [0.3, 0.5], [0.9, 1.49], [1.5, 0.84], [2.0, -0.32], [2.1, -0.41], [2.4, -0.56], [2.5, -0.67], [2.1, -0.4], [2.3, -0.4], [2.5, -0.73]], "moved_with_spin": false, "rise_in_the_cell's_pressure_from_start_to_top_GPa": 0.8, "estimated_change_at_a_relaxed_volume_eV": {"barrier": 0.01}}}, {"hop": 3, "cell": 2, "between_sites_of": "Ru", "barrier_eV": {"r²SCAN": 0.67, "PBEsol": 0.68, "RPBE": 0.75}, "end_over_start_eV": {"r²SCAN": 0.52, "PBEsol": 0.45, "RPBE": 0.65}, "substitution_energy_eV": {"r²SCAN": -0.08, "PBEsol": -0.15, "RPBE": -0.12}, "binding_to_the_vacancy_eV": {"r²SCAN": 0.04, "PBEsol": 0.01, "RPBE": 0.05}, "activation_over_the_host's_own_atom_eV": {"r²SCAN": -0.55, "PBEsol": -0.45, "RPBE": -0.56}, "barrier_of_the_host's_own_atom_eV": {"r²SCAN": 1.18, "PBEsol": 1.12, "RPBE": 1.26}, "vacancy's_formation_energy_with_no_guest_eV": {"r²SCAN": 0.17, "PBEsol": 0.48, "RPBE": 0.08}, "log10_of_the_hop's_rate_per_s": {"100 °C": {"r²SCAN": 3.9, "PBEsol": 3.7, "RPBE": 2.8, "spread": 1.1}, "400 °C": {"r²SCAN": 8.2, "PBEsol": 8.1, "RPBE": 7.5, "spread": 0.7}}, "in_r²SCAN": {"with_no_vacancy": {"distance_from_the_site_Å": 0.1, "neighbours": {"N": {"count": 1, "shortest_Å": 2.01, "mean_Å": 2.01}, "Ru": {"count": 9, "shortest_Å": 2.56, "mean_Å": 2.88}, "W": {"count": 4, "shortest_Å": 2.79, "mean_Å": 3.03}}, "charge_e": 0.91, "volume_Å³": 13.7, "moment_μB": 0.0}, "at_the_start": {"neighbours": {"N": {"count": 1, "shortest_Å": 1.95, "mean_Å": 1.95}, "Ru": {"count": 8, "shortest_Å": 2.56, "mean_Å": 2.87}, "W": {"count": 4, "shortest_Å": 2.75, "mean_Å": 3.08}}, "charge_e": 0.99, "volume_Å³": 15.0, "moment_μB": 0.0}, "at_the_top": {"neighbours": {"N": {"count": 1, "shortest_Å": 1.94, "mean_Å": 1.94}, "Ru": {"count": 5, "shortest_Å": 2.44, "mean_Å": 2.68}, "W": {"count": 6, "shortest_Å": 3.13, "mean_Å": 3.39}}, "charge_e": 1.1, "volume_Å³": 16.0, "moment_μB": 0.0}, "moving_most_across_the_top": "the guest", "at_the_end": {"neighbours": {"N": {"count": 2, "shortest_Å": 1.97, "mean_Å": 2.07}, "Ru": {"count": 7, "shortest_Å": 2.71, "mean_Å": 2.96}, "W": {"count": 4, "shortest_Å": 2.85, "mean_Å": 3.05}}, "charge_e": 1.16, "volume_Å³": 14.8, "moment_μB": 0.0}, "jump_Å": 1.69, "neighbours_left_behind": 5, "other_atoms_that_moved_over_1_Å": [], "band": [[0.0, 0.0], [0.2, 0.16], [0.6, 0.61], [1.0, 0.77], [1.4, 0.75], [1.6, 0.71], [1.7, 0.6]], "moved_with_spin": false, "rise_in_the_cell's_pressure_from_start_to_top_GPa": -0.35, "estimated_change_at_a_relaxed_volume_eV": {"barrier": 0.0}}}, {"hop": 4, "cell": 3, "between_sites_of": "Ru", "no_binding": "Beside the vacancy the guest led to an arrangement that is lower for the host's own atom too, and that gain would count as binding.", "barrier_eV": {"r²SCAN": 1.43, "PBEsol": 1.29, "RPBE": 1.23}, "end_over_start_eV": {"r²SCAN": 0.3, "PBEsol": 0.3, "RPBE": 0.11}, "substitution_energy_eV": {"r²SCAN": -0.81, "PBEsol": -0.89, "RPBE": -0.8}, "barrier_of_the_host's_own_atom_eV": {"r²SCAN": 0.61, "PBEsol": 0.64, "RPBE": 0.46}, "log10_of_the_hop's_rate_per_s": {"100 °C": {"r²SCAN": -6.4, "PBEsol": -4.5, "RPBE": -3.8, "spread": 2.6}, "400 °C": {"r²SCAN": 2.4, "PBEsol": 3.5, "RPBE": 3.9, "spread": 1.5}}, "in_r²SCAN": {"with_no_vacancy": {"distance_from_the_site_Å": 0.2, "neighbours": {"N": {"count": 2, "shortest_Å": 2.01, "mean_Å": 2.15}, "Ru": {"count": 6, "shortest_Å": 2.56, "mean_Å": 2.77}, "W": {"count": 5, "shortest_Å": 2.82, "mean_Å": 3.03}}, "charge_e": 1.1, "volume_Å³": 13.3, "moment_μB": 0.0}, "at_the_start": {"neighbours": {"N": {"count": 2, "shortest_Å": 1.99, "mean_Å": 2.07}, "Ru": {"count": 6, "shortest_Å": 2.51, "mean_Å": 2.97}, "W": {"count": 5, "shortest_Å": 2.76, "mean_Å": 3.02}}, "charge_e": 1.11, "volume_Å³": 14.7, "moment_μB": 0.0}, "at_the_top": {"neighbours": {"N": {"count": 1, "shortest_Å": 2.16, "mean_Å": 2.16}, "Ru": {"count": 7, "shortest_Å": 2.43, "mean_Å": 3.07}, "W": {"count": 5, "shortest_Å": 2.71, "mean_Å": 3.01}}, "charge_e": 0.85, "volume_Å³": 16.2, "moment_μB": 0.0}, "moving_most_across_the_top": "the guest", "at_the_end": {"neighbours": {"Ru": {"count": 6, "shortest_Å": 2.57}, "W": {"count": 5, "shortest_Å": 2.77, "mean_Å": 2.94}}, "charge_e": 0.59, "volume_Å³": 16.0, "moment_μB": 0.0}, "jump_Å": 2.28, "neighbours_left_behind": 8, "other_atoms_that_moved_over_1_Å": [], "band": [[0.0, 0.0], [0.2, 0.38], [0.8, 1.45], [1.2, 0.99], [1.7, 0.69], [2.1, 0.5], [2.3, 0.39]], "moved_with_spin": false, "rise_in_the_cell's_pressure_from_start_to_top_GPa": -0.21, "estimated_change_at_a_relaxed_volume_eV": {"barrier": 0.0}}}], "run_times": ["r²SCAN relaxations and elastic bands in our DFT code, for a hop into a vacancy, 3 runs (107 atoms): 35 to 79 s each on one H200.", "searches for lower electronic states, and single points in r²SCAN, PBEsol and RPBE, in our DFT code, 6 runs (107 to 108 atoms): 39 to 167 s each on one H200.", "r²SCAN relaxations and elastic bands in our DFT code, for a hop into a vacancy, 3 runs (107 atoms): 40 to 49 s each on one H100.", "a search for paths on the learned potential PET-MAD-S 1.6, 2 runs (107 atoms): 518 to 789 s each on 4 vCPUs (AMD EPYC).", "searches for lower electronic states, and single points in r²SCAN, PBEsol and RPBE, in our DFT code, 5 runs (107 to 108 atoms): 40 to 110 s each on one H100.", "r²SCAN relaxations in our DFT code, of a guest on the host's site, 2 runs (108 atoms): 320 to 721 s each on 8 vCPUs (Intel Xeon).", "r²SCAN relaxation of an element's crystal in our DFT code, 2 runs (1 to 2 atoms): 9 to 12 s each on 8 vCPUs (AMD EPYC).", "PBEsol relaxation of an element's crystal in our DFT code, 2 runs (1 to 2 atoms): 7 to 9 s each on 8 vCPUs (AMD EPYC).", "RPBE relaxation of an element's crystal in our DFT code, 2 runs (1 to 2 atoms): 8 s each on 8 vCPUs (AMD EPYC)."]}